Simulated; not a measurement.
{"material": "amorphous Sn₆₅In₂₉W₆ oxide", "nominal_atomic_percent": {"In": 9.95, "O": 65.69, "Sn": 22.3, "W": 2.06}, "how_its_cells_were_made": "The learned potential PET-MAD-S 1.6 cooled 6 melts of about 100 atoms (starting temperature 3600 to 4000 K) at 79 to 89 K/ps, with its pressure corrected to DFT's, to 45% of their starting temperature, and then to 300 K in a few ps. VASP, in r²SCAN+rVV10 without spin, then relaxed each glass's atoms and volume at 0 K. Springs kept the hot anions from pairing. So fast a quench leaves more disorder than a real glass has, and the composition may really crystallise or unmix.", "cell": "Number 3 of 6. One cell's values scatter about the glass's.", "atoms_in_the_cell": {"In": 10, "O": 67, "Sn": 23, "W": 2}, "structure": {"method": "A learned potential's quench, last relaxed in r²SCAN+rVV10 by our DFT code.", "cubic_cell_side_angstrom": 10.92, "positions_angstrom": {"In": [[9.68, 6.39, 3.85], [6.59, 0.12, 1.4], [8.48, 2.25, 8.74], [0.04, 1.87, 0.15], [9.04, 10.13, 9.93], [0.72, 1.13, 4.79], [1.94, 2.57, 8.04], [1.29, 8.42, 0.51], [1.22, 8.95, 3.94], [6.47, 2.09, 5.55]], "O": [[10.08, 3.78, 8.34], [2.71, 9.23, 10.1], [4.78, 4.56, 10.04], [4.23, 7.22, 9.17], [7.67, 5.93, 4.62], [4.46, 1.03, 2.46], [7.6, 0.27, 5.39], [6.46, 2.79, 8.99], [10.39, 5.0, 5.42], [8.8, 8.43, 8.75], [2.07, 2.18, 1.23], [5.49, 4.45, 1.67], [3.22, 8.05, 3.66], [5.17, 9.81, 5.11], [0.13, 9.79, 10.39], [5.55, 0.51, 7.26], [8.12, 3.26, 1.23], [3.75, 5.57, 7.58], [1.0, 1.27, 9.41], [0.41, 1.98, 6.68], [0.06, 7.53, 5.22], [3.72, 9.09, 7.41], [2.01, 2.65, 3.9], [3.66, 7.12, 0.83], [6.84, 9.51, 3.04], [2.41, 4.86, 1.39], [2.65, 0.5, 7.64], [9.05, 8.24, 3.03], [0.49, 6.44, 7.69], [0.34, 9.54, 7.44], [9.82, 2.3, 4.61], [4.33, 1.66, 5.18], [8.17, 0.69, 2.71], [1.39, 6.63, 10.3], [8.21, 0.17, 8.23], [8.02, 9.62, 0.72], [9.09, 1.29, 10.45], [4.27, 5.07, 3.84], [10.18, 4.75, 2.6], [2.64, 7.26, 6.13], [2.18, 4.03, 6.32], [3.56, 0.69, 10.54], [8.04, 2.87, 6.78], [1.66, 5.37, 3.9], [1.97, 4.3, 9.29], [2.21, 10.56, 4.87], [8.01, 6.01, 1.99], [1.05, 7.53, 2.35], [5.75, 10.16, 9.72], [8.8, 6.39, 7.32], [6.58, 7.5, 10.76], [6.45, 5.79, 7.95], [9.63, 6.4, 10.31], [10.8, 4.01, 0.06], [4.83, 9.61, 1.41], [5.96, 1.65, 0.19], [7.7, 4.82, 10.2], [5.84, 7.16, 2.77], [4.03, 2.55, 8.34], [8.39, 8.71, 5.86], [5.36, 3.87, 6.06], [5.23, 7.0, 5.67], [10.68, 2.19, 2.19], [10.54, 10.37, 4.13], [2.03, 10.3, 1.88], [6.3, 8.29, 7.55], [7.12, 3.3, 3.86]], "Sn": [[7.07, 10.06, 7.0], [5.18, 4.2, 8.04], [3.14, 5.65, 10.36], [7.78, 6.69, 9.27], [6.31, 3.62, 0.15], [9.89, 3.35, 6.33], [0.21, 5.28, 9.34], [8.59, 10.02, 4.03], [1.27, 5.82, 5.89], [4.69, 8.63, 10.51], [3.79, 10.81, 6.12], [7.47, 7.94, 1.7], [5.13, 1.09, 9.23], [2.93, 6.35, 2.64], [7.15, 6.87, 6.28], [6.3, 5.17, 3.3], [1.1, 3.77, 2.48], [1.5, 10.29, 8.87], [3.57, 3.52, 4.97], [8.8, 2.54, 2.95], [9.16, 4.93, 0.76], [10.1, 7.99, 7.15], [4.96, 8.89, 3.4]], "W": [[3.12, 0.72, 1.36], [4.17, 7.34, 7.16]]}}, "density": {"method": "The volume that VASP's r²SCAN+rVV10 gave after the learned potential's quench.", "known_error": "It was 4% from the measured density (root mean square) in 45 oxide glasses and dense films.", "g_per_cm3": 6.78}, "thermal_conductivity": {"method": "Calculated by the harmonic theory of Allen and Feldman, in r²SCAN+rVV10 without spin, by our plane-wave PAW DFT code. That relaxed the cell's atoms again at its volume, to 0.003 eV/Å, and found its force constants by perturbation theory, at 500 eV and Γ. They were interpolated to 4×4×4 wavevectors, with the long-ranged forces of the Born charges. A mode's diffusivity sums its couplings to the others by the heat flux, and we gave that sum's delta function a Gaussian's standard deviation of 1 meV, which is four spacings of the lower half of the modes. The modes have Bose–Einstein statistics, and the structure is frozen at every temperature. Anharmonicity, the long free paths of sound waves, any electrons' heat and a film's interfaces are left out.", "known_error": "It usually reads low, and it failed its check on films. For about 55 bulk oxide glasses at room temperature, it gave a median 0.8 of the measured value, and 0.65 to 1.1 for eight in ten. About a quarter of those were measured as diffusivities, which we multiplied by our own heat capacities. For 19 oxide and nitride films the median was 0.8 too, but that range was 0.5 to 1.6, and it predicted the changes between one laboratory's films no better than assuming none. In–Zn and In–Ga–Zn oxides read 0.45 to 0.75, and no oxide of Hf or Zr could be checked. Other temperatures are nearly unchecked, and the cold values can be much lower still, as Si₃N₄'s was at 100 K.", "at_300_k_w_per_m_k": 0.801, "along_x_y_and_z_at_300_k_w_per_m_k": [0.792, 0.812, 0.799], "by_temperature_w_per_m_k": {"100 K": 0.441, "150 K": 0.584, "200 K": 0.683, "250 K": 0.752, "300 K": 0.801, "400 K": 0.861, "500 K": 0.895, "600 K": 0.915}}, "dielectric_response": {"method": "Perturbation theory in r²SCAN+rVV10 by our DFT code, on a shifted 2×2×2 mesh, with the ions' part from the harmonic modes at Γ. One soft mode can dominate that part in a cell.", "known_error": "These weren't themselves checked against measurements. In 356 oxide cells both constants were a median 2% above those of a method in VASP, whose static constant erred by about 25% against measured oxides. That one was 1.6 to 1.8 times too high for five of nine films with much La or Zr, and only 0.4 to 0.6 of the four highest measured constants, those of Nb₂O₅, SrTa₂O₆, LaLuO₃ and a bismuth borate.", "electronic_dielectric_constant": 4.36, "static_dielectric_constant": 16.7, "mean_born_charges_e": {"In": 3.42, "O": -2.1, "Sn": 4.17, "W": 5.24}}, "run_times": ["r²SCAN+rVV10 relaxation, perturbation theory with a field and Allen–Feldman sums in our DFT code (102 atoms): 767 s on 16 vCPUs (AMD EPYC)."]}